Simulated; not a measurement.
{"formula": "Ca2Pt6AsP", "space_group": "Pmmn", "property": "optical response and colour of a metal", "method": {"name": "r²SCAN", "program": "dft", "known_error": "In our tests on 21 metals, its reflectance near 633 nm missed the measured one by 4 percentage points in the median, but by 19 to 28 in copper, TiN and AuAl₂, and in an earlier test by 38 in VN."}, "notes": ["The spectrum is that of independent particles, without local fields or spin–orbit coupling. The free electrons' damping isn't calculated, but taken as 0.1 eV. The transitions between bands are smeared by 0.1 eV, and their lifetimes, which would smooth peaks and dips, are left out.", "A reflectance is a flat surface's at normal incidence, and the colour is that of its mirror reflection in daylight. They and ε are means over polarisations. The film is free-standing and has that mean ε, and the sunlight is AM1.5G. The sphere is far smaller than the wavelength, and a value for a range is a mean over photon energy.", "The lowest plasmon is taken as the first energy at which ε₁ rises through zero with an ε₂ under 2, or under 5 if that zero is sharp."], "values": {"unscreened_plasma_energy_of_free_electrons_eV": 3.77, "least_unscreened_plasma_energy_over_polarisations_eV": 3.19, "polarisation_of_plasmon_and_onset": "along c", "lowest_plasmon_eV": null, "interband_onset_eV": null, "reflectance_percent": {"450 nm": 53, "550 nm": 51, "633 nm": 52, "650 nm": 53}, "permittivity_at_633_nm": {"ε1": -2.2, "ε2": 15}, "interband_ε2": {"0.5 eV": 69, "0.75 eV": 56, "1 eV": 33, "1.25 eV": 24, "1.5 eV": 19, "2 eV": 15, "3 eV": 10, "5 eV": 5.8}, "plasmonic_quality_−ε1/ε2_at_633_nm": 0.14, "colour_CIELAB": {"L*": 77, "a*": 0, "b*": -1, "C*": 1}, "sunlight_absorbed_by_an_opaque_piece_percent": 41, "daylight_through_a_10_nm_film_percent": 28, "width_of_hyperbolic_range_eV": 0.0, "absorption_of_a_small_sphere_in_water_um2_per_um3": {"400 to 700 nm": 20, "700 to 1350 nm": 6.2}, "mean_interband_ε2_from_800_to_2500_nm": 38}, "structure": {"origin_choice": 2, "cell": {"a": 5.556, "b": 8.403, "c": 8.158}, "sites": [["Ca", "4e", 0.25, 0.5083, 0.2269], ["Pt", "4e", 0.25, 0.0003, 0.6232], ["Pt", "4f", 0.0008, 0.25, 0.4966], ["Pt", "4f", 0.5028, 0.25, 0.0219], ["As", "2a", 0.25, 0.25, 0.7778], ["P", "2b", 0.25, 0.75, 0.751]], "relaxed_in": "r²SCAN", "starting_structure": "a calculated one from the Alexandria database"}, "ground_state": {"method": "r²SCAN", "program": "dft", "energy_above_hull_meV_per_atom": 58, "magnetic_order": "none"}, "notes_on_the_results": {"notes": ["The free electrons' plasma energy is 3.77 eV (4.0 along a, 3.2 along b and 4.0 along c). The plasmon is given for light polarised along c, where the crystal conducts best. That polarisation's ε₁ first rises through zero at 2.00 eV, but with an ε₂ of 14 that is too damped to count as a plasmon. That polarisation has no plasmon up to 24 eV.", "For light polarised along c, the ε₂ of the transitions between bands is already over 1 at 0.3 eV, the lowest energy that is looked at, so no onset is given.", "At 633 nm, depending on the polarisation, it reflects 57% along a, 51% along b and 48% along c, a contrast of 9 points.", "The absorption of a small sphere of it in water has no strong, clear peak between 0.5 and 5 eV, but rises to 67 μm² per μm³ by 5 eV. The sphere's plasmon needs ε₁ near −3.5 and a small ε₂.", "From 6.68 eV to 8 eV, the highest that is looked at, ε₁ is negative for one polarisation and positive for another, and that is the widest of several such stretches. But to count as hyperbolic it has to be larger in size than ε₂ in both, and no such range is 0.05 eV wide. Within that stretch it comes nearest at 7.98 eV, where ε is 0.54 + 4.3i along a, 0.47 + 4.7i along b and −0.65 + 4.9i along c."]}, "run_times": {"this_property": ["r²SCAN single point with independent-particle optics (20 atoms, 160 k-points, 80-point k-mesh for the optics, 341 bands, k·p interpolation between the k-points): 2.6 min on 16 vCPUs (Intel Xeon)."]}}